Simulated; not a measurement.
{"formula": "TbCu3Fe4O12", "space_group": "Im-3", "property": "effective masses", "method": {"name": "r²SCAN+U without spin–orbit coupling or phonons, as the bare bands' conductivity masses, averaged over each edge's carriers at 300 K", "program": "Our DFT code and BoltzTraP2 26.3.1"}, "notes": ["The distance to the next band is the least at one k-point, among the states within 0.1 eV of the edge.", "Real 4f levels, which are left out, can lie within the gap, and then take the place of a band edge.", "The moments are held in their order, which a real crystal may have lost at 300 K. Another order, even of nearly the same energy, can halve or double a heavy mass.", "These masses can depend strongly on the U, and with the same U two codes differed by a quarter in one of our tests. Real carriers in such a crystal may hop as small polarons, which are left out.", "The remaining notes are on the crystal's structure and ground state.", "The measured crystal that matches it was made under high pressure, and may be only metastable at normal pressure.", "Tb is calculated as trivalent, with its 4f electrons held in the core, so their moment and levels are left out. Its PAW file is pslibrary's, regenerated with an added f projector that was set by agreement with VASP.", "r²SCAN binds monovalent Cu in oxides too weakly against divalent Cu and the metal, by about 0.1 eV for each Cu atom in our test against measurement. So it makes Cu₂O unstable against CuO and Cu, though the real one is stable. Tb's filled 4f level can really lie above the anions' bands, and narrow the gap greatly.", "In our tests on oxides, the gap in r²SCAN with a U missed measured ones by 0.5 eV on average, and was about as often too wide as too narrow.", "r²SCAN+U can choose the wrong magnetic order, or give one to a crystal that really has none."], "caution": "Some of these results are doubtful; see the notes after them.", "structure": {"cell": {"a": 7.367}, "sites": [["Tb", "2a", 0, 0, 0], ["Cu", "6b", 0, 0.5, 0.5], ["Fe", "8c", 0.25, 0.25, 0.25], ["O", "24g", 0, 0.1649, 0.3086]], "relaxed_in": "r²SCAN+U (U = 2.5 eV on Fe)", "starting_structure": "a measured one from the Crystallography Open Database"}, "values": {"electron_mass_mₑ": 14, "electron_density_of_states_mass_mₑ": 28, "effective_density_of_conduction_states_at_300_K_per_cm3": 3.7e+21, "distance_to_the_next_conduction_band_of_its_spin_eV": 0.0, "hole_mass_mₑ": 2.3, "hole_density_of_states_mass_mₑ": 4.7, "effective_density_of_valence_states_at_300_K_per_cm3": 2.6e+20, "distance_to_the_next_valence_band_of_its_spin_eV": 0.0}, "ground_state": {"method": "r²SCAN+U", "program": "our DFT code", "energy_above_hull_meV_per_atom": 19, "magnetic_order_without_4f_moments": "antiferromagnetic"}, "notes_on_the_results": {"notes": ["Two bands of one spin meet at the conduction bottom.", "Two bands of one spin meet at the valence top.", "The gap of these bands, 0.97 eV, is well under HSE06's, 2.07, but HSE06 can overstate the gaps of such compounds, so either may be the nearer.", "The magnetic cell is twice as large as the crystal's primitive cell. That folds the bands, so the next band can be the same one, brought from another wavevector."], "on_the_method": {"known_error": "We have no test on magnets or on bands as narrow as its electrons', whose masses depend strongly on the functional and the U, and whose real carriers often hop as small polarons."}}, "run_times": {"this_property": ["Our DFT code, r²SCAN+U single point with band energies, 8 runs (40 atoms, 5×5×5 k-mesh, spin-polarised): from 17 s (bands at 1 k-point) to 1.8 min (bands at 160 k-points) on 16 vCPUs (AMD EPYC), summing to 9.5 min.", "BoltzTraP2, band interpolation and Boltzmann transport (40 atoms, 28 bands, 193 irreducible k-points): 5 s on 4 vCPUs (AMD EPYC).", "Together these used 2.5 vCPU-hours."]}}